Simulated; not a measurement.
{"material": "amorphous SiO₂/largely crystalline HfO₂ with an oxide layer of 50% Li and 50% U", "family": "dipole layers between amorphous silica and largely crystalline hafnia", "design": {"dopant": "Li", "codopant": "U", "share": 50}, "added_cations_1e14_per_cm2": {"Li": 3.63, "U": 3.63}, "method": "Learned potentials made this structure. NEP89 quenched the two films, and PET-MAD relaxed them, and then, with every mass set to 25 u, melted the middle of the stack at 5000 K, held it at 3200 K for 4.5 ps, cooled it to 1400 K in 9 ps and then to 100 K, and relaxed it. r²SCAN at 500 eV (PAW, Γ point, dipole correction) then relaxed it for up to 12 steps, towards 0.12 eV/Å. Atoms tagged 0 stayed where the potentials put them, and those tagged 2 moved as one body. The undoped stacks' and crystalline oxides' values were calculated beforehand in the DFT code, with the same PAW files. A threshold shift is the vacuum step of a blank, which is the same stack with a layer of HfO₂, less this stack's.", "check_against_measurements": "This method missed its check: for six elements, differences between mean shifts were 0.32 V off, where 0.25 was allowed and predicting no change gives 0.44. That supports a large change's direction, and not its size. The other quantities are unchecked. No measured shift was compared for Li. No measured shift was compared for U.", "limits": "There is no silicon channel, gate metal or fixed charge, and the layer was put at the interface by hand. The potentials have no explicit long-range electrostatics. PET-MAD's energies favour large dipoles more than r²SCAN's do, so it probably exaggerates differences between layers. The slab's free faces can set its gap. The melt's height is fixed by an assumed volume for each oxide, which the added thickness mostly repeats.", "note": "This is one small glass. Its step scatters from glass to glass by 0.6 to 1.2 V, depending on the layer, so only the mean of many is a prediction. A state's shares are as the DFT code divides it among the atoms, and another division would give other shares.", "zero_of_the_shifts": "The blank only adds HfO₂ to HfO₂, which should shift nothing, yet its vacuum step lies 0.26 ± 0.05 V from that of the stack with no layer, for an unknown cause. So the zero of these shifts is unsure by about that much, and those from the blank were mostly more negative than the measured ones.", "threshold_shift_of_all_cells_V": {"mean": -0.603, "standard_error": 0.077, "cells": 122, "mean_from_the_stack_with_no_layer": -0.338}, "r2SCAN": {"vacuum_step_hafnia_less_silica_eV": -1.616, "slab_gap_eV": 1.461, "highest_filled_state_shares": {"O": 0.91, "Si": 0.04, "Hf": 0.0, "Li": 0.0, "U": 0.05}, "lowest_empty_state_shares": {"O": 0.11, "Si": 0.0, "Hf": 0.0, "Li": 0.0, "U": 0.89}, "threshold_shift_V": 0.882, "largest_force_left_eV_per_angstrom": 0.178, "dopants": {"Li": {"effective_coordination_number": 3.11, "oxygen_bond_angstrom": 1.944, "share_of_its_oxygens_on_Si": 0.64, "share_of_its_oxygens_on_Hf": 0.27}, "U": {"effective_coordination_number": 5.0, "oxygen_bond_angstrom": 2.054, "share_of_its_oxygens_on_Si": 0.23, "share_of_its_oxygens_on_Hf": 0.64}}, "Si_O_Si_bridges": 44, "oxygens_on_one_Si": 9, "O_O_bonds": 0}, "structure_from_the_learned_potentials": {"cell_angstrom": [10.5, 10.5, 29.0], "elements": "O O Si O O O O O O O Si O O O Si Si O O Si Si O O Si Si O O Si O Si Si O Si Si Si Si Si O Si Si O Si O Si O O O O O Si O O O O O O Si O O O O O O O Si O O Si O O O O O O Hf Hf Hf O O O Hf O O O O O Hf O O O Hf Hf Hf O O O Hf O O O O O Hf O O O O O O O Hf O O O O Hf O Hf O O Hf Hf O O O Hf O O O O O Hf O Hf Hf Hf Hf O Hf O O O Hf O Hf Li O U O O Li O O O O Li O O O U U U O Li O O O", "tags": "1010001011010010111101101000001110001111111110101111000010000010000101112211222121112211111212222121121221212212111112122111222222211112111222211111111111111111111111", "positions_angstrom": [[8.223, 8.703, 10.019], [10.096, 2.97, 6.121], [1.188, 9.711, 11.329], [10.276, 7.886, 8.244], [8.275, 9.634, 7.601], [0.673, 5.413, 7.362], [8.388, 4.864, 10.426], [6.567, 9.819, 5.456], [1.065, 6.335, 9.781], [1.428, 0.478, 12.229], [7.968, 6.648, 6.47], [4.61, 3.715, 13.025], [10.433, 0.871, 7.665], [6.603, 4.826, 8.462], [6.415, 7.156, 12.302], [10.237, 1.318, 6.111], [6.51, 4.836, 17.694], [8.491, 1.838, 13.585], [8.045, 1.614, 12.044], [1.825, 5.288, 10.807], [8.426, 7.992, 5.614], [3.963, 2.057, 11.132], [5.227, 2.925, 11.766], [3.906, 7.888, 8.02], [2.523, 8.767, 11.481], [9.047, 0.356, 5.486], [1.273, 0.52, 8.496], [5.052, 3.951, 6.64], [8.095, 9.594, 5.988], [8.754, 8.41, 8.552], [5.824, 3.968, 10.72], [3.738, 7.821, 11.028], [3.172, 2.637, 9.79], [2.573, 0.771, 5.956], [4.541, 2.48, 7.091], [5.128, 10.182, 6.121], [5.128, 8.125, 11.912], [3.746, 3.323, 14.37], [8.714, 9.048, 11.564], [7.782, 8.057, 12.44], [6.836, 5.02, 10.068], [3.319, 6.313, 10.863], [9.334, 1.134, 14.766], [2.797, 4.144, 10.073], [1.537, 5.603, 12.403], [2.347, 10.496, 7.392], [6.444, 1.909, 12.065], [4.578, 6.407, 7.871], [9.562, 3.756, 10.184], [0.461, 4.134, 10.805], [6.488, 6.454, 10.778], [8.894, 2.424, 10.919], [7.896, 7.128, 8.039], [5.435, 1.147, 6.803], [3.135, 2.264, 6.295], [9.962, 4.317, 7.083], [8.216, 0.049, 11.753], [4.354, 2.448, 8.698], [2.32, 7.533, 7.781], [6.473, 6.124, 6.113], [8.878, 5.3, 6.36], [1.109, 0.936, 5.276], [4.281, 8.403, 9.522], [0.96, 6.769, 8.256], [9.624, 3.639, 8.53], [4.681, 8.892, 7.006], [5.628, 5.337, 7.263], [1.893, 1.817, 9.252], [3.78, 10.468, 5.197], [10.297, 8.871, 11.652], [9.976, 2.415, 18.02], [1.002, 9.978, 9.689], [5.655, 5.696, 21.792], [6.91, 2.194, 23.374], [3.051, 3.858, 18.5], [5.734, 2.308, 19.691], [8.378, 5.698, 21.979], [5.656, 2.194, 21.792], [5.618, 0.445, 23.749], [3.179, 7.579, 17.995], [5.616, 7.451, 23.748], [2.195, 2.804, 16.908], [2.202, 1.475, 19.09], [9.712, 7.548, 20.086], [0.363, 3.946, 23.74], [9.494, 7.446, 22.267], [4.504, 2.408, 18.122], [0.31, 5.612, 14.972], [7.442, 1.947, 18.665], [5.735, 9.02, 19.574], [8.787, 0.566, 18.072], [6.912, 9.193, 23.374], [9.973, 0.471, 20.031], [3.13, 2.197, 21.988], [5.658, 9.191, 21.79], [9.493, 3.946, 22.266], [0.364, 0.446, 23.741], [3.944, 5.626, 18.385], [8.38, 9.195, 21.98], [6.944, 4.068, 19.987], [0.085, 2.215, 14.959], [4.242, 7.449, 22.278], [1.653, 7.171, 19.431], [8.06, 7.444, 23.797], [2.805, 3.946, 23.8], [4.482, 7.447, 20.161], [5.617, 3.948, 23.749], [4.863, 3.94, 15.49], [8.057, 3.946, 23.792], [1.655, 9.195, 23.374], [9.629, 3.902, 20.112], [0.363, 7.446, 23.741], [7.495, 9.579, 18.569], [1.576, 0.068, 16.411], [8.484, 7.716, 18.003], [4.622, 8.998, 17.979], [8.257, 3.939, 18.38], [0.406, 5.69, 21.784], [1.064, 8.166, 14.058], [1.656, 5.694, 23.372], [6.912, 5.696, 23.373], [9.036, 4.181, 16.346], [4.964, 0.43, 20.06], [7.08, 7.039, 16.431], [9.493, 0.447, 22.268], [3.128, 9.199, 21.988], [2.804, 0.447, 23.803], [3.129, 5.698, 21.986], [0.403, 2.194, 21.786], [8.059, 0.445, 23.795], [4.244, 0.447, 22.279], [10.034, 9.318, 18.006], [0.434, 8.953, 15.774], [0.64, 9.027, 19.681], [5.663, 5.642, 19.596], [4.244, 3.948, 22.277], [3.735, 6.778, 13.747], [0.519, 2.31, 19.754], [6.387, 6.241, 13.627], [0.405, 9.191, 21.786], [8.376, 2.195, 21.98], [1.657, 2.196, 23.372], [2.802, 7.446, 23.801], [0.332, 5.68, 19.6], [1.449, 0.987, 14.08], [4.399, 0.362, 16.16], [2.027, 6.405, 14.255], [6.865, 7.222, 19.265], [10.061, 10.258, 14.445], [9.083, 6.23, 15.311], [2.481, 4.316, 14.771], [1.194, 4.998, 17.72], [8.542, 0.914, 16.165], [9.396, 7.774, 16.215], [6.224, 8.132, 9.835], [2.313, 9.427, 18.739], [9.167, 5.802, 18.398], [4.401, 3.877, 20.179], [3.22, 0.614, 17.478], [0.517, 3.772, 16.189], [5.831, 5.731, 15.751], [4.344, 6.828, 16.281], [3.153, 1.011, 12.528], [1.677, 4.008, 19.953], [1.898, 7.668, 16.484], [3.191, 1.859, 14.215]]}, "structure_after_r2SCAN": {"cell_angstrom": [10.5, 10.5, 29.0], "elements": "O O Si O O O O O O O Si O O O Si Si O O Si Si O O Si Si O O Si O Si Si O Si Si Si Si Si O Si Si O Si O Si O O O O O Si O O O O O O Si O O O O O O O Si O O Si O O O O O O Hf Hf Hf O O O Hf O O O O O Hf O O O Hf Hf Hf O O O Hf O O O O O Hf O O O O O O O Hf O O O O Hf O Hf O O Hf Hf O O O Hf O O O O O Hf O Hf Hf Hf Hf O Hf O O O Hf O Hf Li O U O O Li O O O O Li O O O U U U O Li O O O", "tags": "1010001011010010111101101000001110001111111110101111000010000010000101112211222121112211111212222121121221212212111112122111222222211112111222211111111111111111111111", "positions_angstrom": [[8.193, 8.667, 10.008], [10.096, 2.97, 6.121], [1.144, 9.686, 11.33], [10.276, 7.886, 8.244], [8.275, 9.634, 7.601], [0.673, 5.413, 7.362], [8.361, 4.866, 10.435], [6.567, 9.819, 5.456], [1.043, 6.357, 9.787], [1.35, 0.421, 12.282], [7.968, 6.648, 6.47], [4.573, 3.709, 13.034], [10.433, 0.871, 7.665], [6.603, 4.826, 8.462], [6.388, 7.142, 12.258], [10.237, 1.318, 6.111], [6.215, 4.892, 17.554], [8.37, 1.794, 13.505], [7.976, 1.607, 11.954], [1.802, 5.287, 10.768], [8.426, 7.992, 5.614], [3.891, 2.107, 11.122], [5.173, 2.952, 11.746], [3.906, 7.888, 8.02], [2.486, 8.741, 11.47], [9.047, 0.356, 5.486], [1.273, 0.52, 8.496], [5.052, 3.951, 6.64], [8.095, 9.594, 5.988], [8.754, 8.41, 8.552], [5.76, 4.042, 10.74], [3.711, 7.802, 11.022], [3.146, 2.659, 9.752], [2.573, 0.771, 5.956], [4.541, 2.48, 7.091], [5.128, 10.182, 6.121], [5.021, 8.031, 12.02], [3.641, 3.321, 14.339], [8.667, 9.049, 11.54], [7.717, 8.09, 12.432], [6.813, 5.034, 10.062], [3.302, 6.289, 10.881], [9.114, 1.004, 14.694], [2.748, 4.169, 9.988], [1.552, 5.643, 12.383], [2.347, 10.496, 7.392], [6.379, 1.906, 11.95], [4.578, 6.407, 7.871], [9.542, 3.764, 10.176], [0.43, 4.16, 10.824], [6.473, 6.502, 10.714], [8.872, 2.429, 10.884], [7.896, 7.128, 8.039], [5.435, 1.147, 6.803], [3.135, 2.264, 6.295], [9.962, 4.317, 7.083], [8.166, 0.052, 11.642], [4.354, 2.448, 8.698], [2.32, 7.533, 7.781], [6.473, 6.124, 6.113], [8.878, 5.3, 6.36], [1.109, 0.936, 5.276], [4.288, 8.381, 9.535], [0.96, 6.769, 8.256], [9.624, 3.639, 8.53], [4.681, 8.892, 7.006], [5.628, 5.337, 7.263], [1.873, 1.829, 9.236], [3.78, 10.468, 5.197], [10.247, 8.847, 11.628], [9.684, 2.377, 17.888], [1.002, 9.982, 9.695], [5.344, 5.704, 21.657], [6.599, 2.202, 23.238], [2.696, 3.792, 18.412], [5.432, 2.318, 19.566], [8.067, 5.706, 21.843], [5.345, 2.203, 21.656], [5.307, 0.453, 23.613], [2.938, 7.602, 18.013], [5.305, 7.459, 23.612], [1.881, 2.768, 16.748], [1.919, 1.567, 18.975], [9.383, 7.576, 19.936], [0.052, 3.955, 23.604], [9.183, 7.455, 22.131], [4.224, 2.408, 17.976], [0.031, 5.433, 14.831], [7.132, 1.948, 18.541], [5.493, 9.041, 19.469], [8.468, 0.568, 17.935], [6.601, 9.201, 23.238], [9.646, 0.463, 19.905], [2.819, 2.205, 21.852], [5.348, 9.2, 21.655], [9.182, 3.954, 22.13], [0.053, 0.454, 23.605], [3.482, 5.586, 18.362], [8.069, 9.204, 21.844], [6.615, 4.088, 19.842], [-0.096, 2.012, 14.945], [3.931, 7.457, 22.142], [1.299, 7.2, 19.284], [7.749, 7.453, 23.661], [2.494, 3.955, 23.664], [4.164, 7.484, 19.982], [5.306, 3.957, 23.613], [4.606, 3.968, 15.523], [7.746, 3.955, 23.657], [1.344, 9.203, 23.238], [9.304, 3.886, 19.978], [0.052, 7.454, 23.605], [7.219, 9.555, 18.435], [1.547, -0.06, 16.099], [8.206, 7.677, 17.828], [4.298, 9.166, 17.94], [7.927, 3.938, 18.248], [0.095, 5.699, 21.648], [0.963, 8.029, 13.959], [1.345, 5.702, 23.237], [6.601, 5.705, 23.238], [8.727, 4.078, 16.218], [4.671, 0.446, 19.946], [7.038, 7.038, 16.181], [9.182, 0.455, 22.132], [2.817, 9.207, 21.852], [2.493, 0.455, 23.667], [2.818, 5.706, 21.851], [0.092, 2.202, 21.65], [7.748, 0.453, 23.66], [3.933, 0.455, 22.144], [9.762, 9.382, 17.797], [0.297, 8.861, 15.698], [0.277, 9.053, 19.535], [5.335, 5.642, 19.383], [3.934, 3.957, 22.141], [3.887, 6.464, 14.322], [0.209, 2.304, 19.63], [6.44, 6.149, 13.521], [0.094, 9.2, 21.65], [8.065, 2.204, 21.844], [1.346, 2.204, 23.236], [2.491, 7.455, 23.666], [0.018, 5.668, 19.471], [1.443, 0.938, 14.175], [4.258, 0.42, 16.089], [1.873, 6.316, 14.256], [6.555, 7.226, 19.116], [9.728, 10.05, 14.439], [8.789, 6.236, 15.098], [2.286, 4.273, 14.628], [0.839, 4.907, 17.628], [8.218, 0.881, 16.036], [9.422, 7.551, 16.225], [6.276, 8.05, 9.62], [1.944, 9.462, 18.569], [8.838, 5.773, 18.309], [4.089, 3.854, 20.049], [3.036, 0.579, 17.376], [0.196, 3.711, 16.058], [5.566, 5.843, 15.564], [4.53, 6.961, 16.733], [3.041, 1.059, 12.483], [1.34, 4.016, 19.881], [1.836, 7.482, 16.31], [3.117, 1.854, 14.162]]}, "run_times": ["melt and quench of 2 cells with the learned potential PET-MAD, 64 runs (166 atoms): 2,204 to 5,526 s each on 4 vCPUs (AMD EPYC, Intel Xeon).", "r²SCAN relaxation, 127 runs (166 atoms): 460 to 5,782 s each on 16 vCPUs (AMD EPYC, Intel Xeon).", "HSE06 single point, 4 runs (166 atoms): 668 to 1,312 s each on 16 vCPUs (AMD EPYC, Intel Xeon)."]}